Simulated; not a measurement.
{"step": "SiH2Br2* → SiH2Br* + Br*", "face": "HfSi(210)", "about": "Part of a network of reactions for the thermal atomic layer deposition of HfSi on itself. The slab was cut from the crystal at rev-vdW-DF2's lattice (a = 6.878, b = 3.778, c = 5.234 Å), and is 6.0 Å thick, with its lowest 42% of atoms held and Si outermost. In rev-vdW-DF2 it had the lowest surface energy of 39 endings of 9 low-index faces that aren't polar, each in its smallest cell, at chemical potentials midway between those of the film's equilibria with its two neighbouring solids. In rev-vdW-DF2's tests of this slab with Cl, CO and an adatom, a finer k-mesh than the energies' moved an energy of adsorption by up to 0.004 eV (0.2%), a wider cell (where the site was the same) by 0.009 eV (0.5%), and more held layers by 0.07 eV (4.1%), where the percentages are of those energies' mean size.", "method": "Plane-wave PAW DFT in our DFT code. rev-vdW-DF2 made the structures and vibrations, from starts that learned potentials proposed, and r²SCAN+rVV10, optB88-vdW and RPBE are single points on those structures. optB88-vdW is close kin to rev-vdW-DF2, so their agreement shows little, and RPBE has no dispersion, so it binds large fragments too weakly. A star marks what is adsorbed. Each fragment is alone in its cell on a clean face, where a film that grows is crowded and rough. Energies are electronic, with no zero-point energy unless they say so. The slab is Hf24Si24, with its lowest 20 atoms held, in a cell of 1.07 nm² by 22.5 Å, with a dipole correction. Its k-mesh is 2×2 shifted for structures and 3×3 for energies, which are extrapolated from a Gaussian smearing of 0.2 eV. Each energy had a search for lower electronic states. rev-vdW-DF2's also tested for a magnet, and the other methods have spin only where it found one. Wavenumbers are with the slab held still, so by the reduced mass the stretch of a bond to one of its atoms is too low, by up to about half where that atom is much the lighter. Reactants and products are each at their lowest found, and apart, from runs that aren't among those timed here. For a metal complex that any cycle doses, a whole silane, H2, O2, O3 and N2O, that is only among the forms in which it lands from the gas. Free molecules and solids were relaxed in rev-vdW-DF2 too, in cells and meshes of their own, and each method has one cutoff for them and the slab. Atoms count as bonded within 1.22 times the sum of their covalent radii plus 0.1 Å, and hollows of different stacking aren't told apart.", "search": "The learned potential PET-MAD began 18 scans and 40 guesses with the bonds half made, and refined the lowest, which it also tried at 24 other places. Another learned potential climbed from 32 copies of the lowest tops. DFT tried 2 of the lowest paths, and a lower one may exist. Moves between sites and conformers are taken to be faster than the step. One calculator jumped between all these structures, which is the likely cause of any warning on its trajectory's energy.", "known_errors": ["Against 15 barriers of small molecules on Ru, Rh, Ir and NiAl, derived from measurements (three are those of functionals that match molecular beams, one of them RPBE), the mean absolute error was 0.41 eV (46% of the mean size) in rev-vdW-DF2, 0.50 (55%) in r²SCAN+rVV10, 0.35 (39%) in optB88-vdW and 0.16 (18%) in RPBE. On average rev-vdW-DF2 put the 7 from the gas 0.56 eV (77%) too low, the 5 splittings on the surface 0.29 eV (31%) too low and the 3 recombinations 0.28 eV (22%) too high. In rev-vdW-DF2, 29 differences between them of over 0.2 eV (0.87 on average) were 58% off, and 86% had the right sign. So rev-vdW-DF2 missed our pass mark (0.2 eV and 25%, with differences under 50% off and 85% right in sign). RPBE met it. Trends between faces are barely tested. No measured case had a halogen, a precursor or a large ligand, or was on Mo or a silicide.", "A random 162 steps were searched again on PET-MAD alone, about three times as hard and from another seed. In rev-vdW-DF2 its top was over 0.1 eV lower (about 14% of a typical barrier) in 24, and that much higher in 11. Only 10 of the lower ones were converged saddles that lead to the products, and those were at most 0.5 eV lower.", "As a test of the program alone, VASP made r²SCAN+rVV10 single points on the same structures for 1099 steps of smaller fragments without spin. Its barriers differed from our DFT code's by a mean 0.004 eV (0.6% of their mean size), and by at most 0.03."], "outcome": "The top is a saddle that was converged on DFT's forces, with a negative curvature along its mode. DFT relaxations from its two sides gave the structures before and after it. Those could stop at 0.05 eV/Å, so either may be a shelf and no true minimum.", "top_above_the_reactants_eV": {"rev-vdW-DF2": 0.25, "r²SCAN+rVV10": 0.2, "optB88-vdW": 0.28, "RPBE": 0.14, "range": "0.14 eV, 64% of their mean size (0.08 eV without RPBE)"}, "top_above_the_free_molecule_eV": {"rev-vdW-DF2": -1.79, "r²SCAN+rVV10": -1.86, "optB88-vdW": -1.72, "RPBE": -0.74, "range": "1.12 eV, 73% of their mean size (0.14 eV without RPBE)", "signs": "agree"}, "reaction_energy_eV": {"rev-vdW-DF2": -0.49, "r²SCAN+rVV10": -0.51, "optB88-vdW": -0.56, "RPBE": -0.6, "range": "0.11 eV, 20% of their mean size (0.07 eV without RPBE)", "signs": "agree"}, "rates": {"about": "By transition-state theory, at kT/h over the highest in free energy of the top and the two sides, with no tunnelling, diffusion or count of equivalent paths. Where two fragments meet, a constant is per site, and is to be multiplied by both coverages. The adsorbate's atoms vibrate harmonically on a rigid slab, with imaginary modes and those under 50 cm⁻¹ raised to that, which understates the entropy of what is loosely bound.", "°C": [200, 300, 400], "forward": {"rev-vdW-DF2_zero_point_change_to_the_top_eV": -0.03, "rev-vdW-DF2_prefactor_over_the_top_at_300_°C_per_s": "2.3e+12", "log10_rate_constant_per_s": {"rev-vdW-DF2": [10.0, 10.4, 10.7], "r²SCAN+rVV10": [10.5, 10.8, 11.0], "optB88-vdW": [9.6, 10.1, 10.4], "RPBE": [11.2, 11.4, 11.5], "range": [1.6, 1.3, 1.1], "range_without_RPBE": [0.9, 0.7, 0.6]}}, "backward": {"rev-vdW-DF2_zero_point_change_to_the_top_eV": 0.0, "rev-vdW-DF2_prefactor_over_the_top_at_300_°C_per_s": "1.2e+12", "log10_rate_constant_per_s": {"rev-vdW-DF2": [4.2, 5.6, 6.5], "r²SCAN+rVV10": [4.6, 5.9, 6.8], "optB88-vdW": [3.1, 4.7, 5.7], "RPBE": [4.3, 5.6, 6.6], "range": [1.5, 1.2, 1.1], "range_without_RPBE": [1.5, 1.2, 1.1]}}, "from_the_gas": {"about": "Of an ideal gas that is trapped at every collision, and then either leaves or takes this step, on 15 sites a nm².", "collisions_per_site_and_s_at_10_Pa": [5900.0, 5300.0, 4900.0], "log10_chance_per_collision": {"rev-vdW-DF2": [0.0, 0.0, 0.0], "r²SCAN+rVV10": [0.0, 0.0, 0.0], "optB88-vdW": [0.0, 0.0, 0.0], "RPBE": [0.0, 0.0, 0.0], "range": [0.0, 0.0, 0.0], "range_without_RPBE": [0.0, 0.0, 0.0]}}}, "in_rev-vdW-DF2": {"apart": {"SiH2Br2*": "Br to 1 Hf (×2); Si to 2 Hf; H to 1 Hf", "Br*": "Br to 1 Hf", "SiH2Br*": "Si to 2 Hf; H to 1 Hf; Br to 1 Hf"}, "along_the_path": {"before": {"eV_against_the_top_on_the_structures_mesh": -0.02, "parting_Br1–Si2_Å": 2.49, "bonded": "Br to 1 Hf; Si to 2 Hf and 1 Si; H to 1 Hf (×2)"}, "top": {"eV_against_the_top_on_the_structures_mesh": 0.0, "parting_Br1–Si2_Å": 2.78, "bonded": "Br to 1 Hf; Si to 2 Hf and 1 Si; H to 1 Hf (×2)"}, "after": {"eV_against_the_top_on_the_structures_mesh": -0.33, "parting_Br1–Si2_Å": 4.19, "bonded": "Br to 1 Hf; Si to 2 Hf and 1 Si; H to 1 Hf (×2)"}}, "at_the_top": {"bonds_to_the_slab_Å": {"Br1–Hf(s)": [2.72], "Si2–Hf(s)": [2.63, 2.75], "Si2–Si(s)": [2.66], "H3–Hf(s)": [1.98], "H4–Hf(s)": [2.08]}, "own_bonds_Å": {"Br1–Si2": 2.78, "Si2–H3": 1.62, "Si2–H4": 1.62, "Si2–Br5": 2.24}, "bader_charge_e": -0.92, "bader_charges_e": {"Br1": -0.58, "Si2": 1.49, "H3": -0.59, "H4": -0.61, "Br5": -0.64}, "work_function_eV": {"clean": 4.4, "with_it": 4.86}, "d_band_centre_of_the_bonded_atoms_when_clean_eV": 1.4, "largest_move_of_a_slab_atom_Å": 0.22, "wavenumbers_cm-1": "95i 41 47 62 87 130 164 252 442 515 534 1102 1328 1390 1431", "structure_Å": "Br1 0.00 0.00 2.22; Si2 2.29 -1.39 1.46; H3 2.64 0.16 1.11; H4 1.49 -2.79 1.55; Br5 3.20 -1.40 3.51; Hf(s) -0.39 1.15 -0.22; Hf(s) 2.64 -0.17 -0.85; Hf(s) 1.99 -3.42 -0.36; Si(s) 4.35 -2.20 0.00"}}, "doubts": ["Some of these results are doubtful; see the notes after them."], "notes_on_the_results": {"doubts": ["On PET-MAD the molecule broke as it landed in 59 of 112 tries, so it probably also has a faster way to split than this one."]}, "run_times": ["a search for a fragment's poses with the learned potential PET-MAD (53 atoms): 645 s on 16 vCPUs (Intel Xeon).", "a search for a step's saddles with the learned potential PET-MAD (53 atoms): 503 s on 16 vCPUs (Intel Xeon).", "rev-vdW-DF2 search for a saddle and its ends in our DFT code, with the learned potential PET-MAD choosing the steps (53 atoms): 1,339 s on 16 vCPUs (AMD EPYC).", "rev-vdW-DF2 relaxation of a slab in our DFT code (48 atoms): 69 s on 16 vCPUs (Intel Xeon).", "rev-vdW-DF2 single point on a slab in our DFT code, with a search for lower electronic states, 3 runs (48 to 53 atoms): 25 to 248 s each on 16 vCPUs (AMD EPYC, Intel Xeon).", "r²SCAN+rVV10 single point on a slab in our DFT code, with a search for lower electronic states, 2 runs (48 to 53 atoms): 80 to 90 s each on 16 vCPUs (AMD EPYC).", "optB88-vdW single point on a slab in our DFT code, with a search for lower electronic states, 2 runs (48 to 53 atoms): 39 to 50 s each on 16 vCPUs (AMD EPYC).", "RPBE single point on a slab in our DFT code, with a search for lower electronic states, 2 runs (48 to 53 atoms): 24 to 35 s each on 16 vCPUs (AMD EPYC).", "searches for saddles and their ends with a learned potential, and not DFT (53 atoms): 22 s on one shared H100.", "rev-vdW-DF2 force constants of an adsorbate by finite differences in our DFT code (53 atoms): 612 s on 16 vCPUs (Intel Xeon)."]}